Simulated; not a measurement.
{"material": "amorphous ZrO₂", "defect": "Re in place of Zr", "method": "These results are calculated by density functional theory, in the hybrid HSE06 unless a key names another functional. The film is modelled by 6 periodic cells, with no surface, which were chosen from 12 for a low energy and a wide gap. First the learned potential PET-MAD-S 1.6 quenched them from the melt at about 70 K/ps, with springs to keep hot anions from pairing. r²SCAN then aged each by keeping whichever of over 100 local disturbances lowered it, and r²SCAN+rVV10 relaxed it to zero stress. Plain r²SCAN then relaxed its atoms once more. Each site is a random Zr atom of a cell. The film only relaxes about the defect, and isn't melted or annealed with it, so an impurity that was there during growth may be bonded otherwise. Our plane-wave PAW DFT code relaxed each charge at fixed volume and spin, first in r²SCAN (500 eV) from distorted starts and from the neighbouring charges' structures, and then in HSE06 (450 eV) from the best of those, at Γ. Spin–orbit coupling and zero-point motion are left out. Charged cells have Kumagai and Oba's correction, and vertical levels that of Gake et al., both in our own code, with the film's dielectric constants from perturbation theory in r²SCAN, at Γ in one to three of its cells.", "known_error": "In our tests, mostly on vacancies, H and main-group guests in oxides and nitrides, a site's thermodynamic level in HSE06 moved by 0.05 eV in VASP at the same structures (root mean square), by 0.2 in a cell four times as large, and by 0.2 with 60% more starts, which moved a mean of six sites by 0.1. Most hardly moved, and a few by 1 eV or more. Those starts moved HSE06's vertical levels by 0.4 eV, and formation energies in both HSE06 and r²SCAN by 0.2, apart from two sites in Si₃N₄. Where we compared them, HSE06's gaps of such cells lay from about 1.5 eV under measured ones (SiO₂ and AlN) to about 1 over (Nb₂O₅), so whether a level near an edge is in a real film's gap isn't settled.", "check_against_measurements": "In HSE06, eleven vertical levels in amorphous oxides were 0.9 eV from measured absorption, photoemission and detrapping energies (root mean square), which misses our bar of 0.6, though an absorption also has the attraction that these leave out. The error in a change was 1.2 eV, against 2.1 for predicting none. HSE06's thermodynamic levels in two silicate glasses failed against redox potentials in melts: under 80% of pairs were in order, and changes were worse than predicting none. A melt compensates each charge and these cells don't, and the errors follow the defect's charge, by about 1 eV for each unit.", "definitions": "A level is the Fermi level at which two relaxed charges are equal in energy, whatever barrier lies between them. A vertical level keeps the atoms of its first charge, and has no attraction between electron and hole. Each method's edges are its own highest filled and lowest empty levels of the same cell with nothing added. They can be tail states, and they and the film's own traps can lie on the miscoordinated atoms that a fast quench leaves. U is the level at which a charge gains an electron less that at which it loses one. It is given only at sites where every carrier is on or beside the defect, and the spin on the Re changes in both steps with no bond between anions made or broken, so its mean needn't be the difference of the mean levels. A carrier counts as spread if under about half of it lies in a sphere of 15 atoms' volume. So small a cell can't hold a shallow, hydrogen-like state. A state with no unpaired electron is spin-restricted. Each method has its own state of each charge, which is the lowest that it found, except that one with a spread carrier has to be 0.7 eV lower to count, and one with a carrier trapped elsewhere 0.5 eV. Charges that weren't tried can be lower, as the film itself can trap further carriers. A bond is any contact within 0.45 Å of the covalent radii's sum that no third atom bridges at over 80°. Formation energies have the Fermi level at the method's own valence edge, and exchange atoms with hcp Re and ω-Zr. They leave out what the glass itself gained, where undoing the defect shows a gain. If the Re held all the change, its formal valence would be the charge plus 4.", "charges_tried": ["+3", "+2", "+1", "0", "−1"], "sites": 6, "levels": [{"charges": "+3/+2", "above_valence_edge_in_hse06_ev": {"mean": 1.73, "standard_deviation": 0.15, "sites": 6}, "below_conduction_edge_in_hse06_ev": {"mean": 3.48, "standard_deviation": 0.25, "sites": 6}, "above_valence_edge_by_site_in_hse06_ev": [1.64, 1.48, 1.69, 1.86, 1.84, 1.86], "above_valence_edge_in_r2scan_ev": {"mean": 1.2, "standard_deviation": 0.13, "sites": 6}}, {"charges": "+2/+1", "above_valence_edge_in_hse06_ev": {"mean": 2.61, "standard_deviation": 0.32, "sites": 6}, "below_conduction_edge_in_hse06_ev": {"mean": 2.6, "standard_deviation": 0.26, "sites": 6}, "above_valence_edge_by_site_in_hse06_ev": [2.42, 3.0, 2.22, 2.38, 2.71, 2.96], "above_valence_edge_in_r2scan_ev": {"mean": 1.95, "standard_deviation": 0.3, "sites": 6}}, {"charges": "+1/0", "above_valence_edge_in_hse06_ev": {"mean": 3.07, "standard_deviation": 0.26, "sites": 6}, "below_conduction_edge_in_hse06_ev": {"mean": 2.14, "standard_deviation": 0.29, "sites": 6}, "above_valence_edge_by_site_in_hse06_ev": [3.13, 3.2, 2.74, 3.26, 2.75, 3.31], "above_valence_edge_in_r2scan_ev": {"mean": 2.41, "standard_deviation": 0.26, "sites": 6}}, {"charges": "0/−1", "above_valence_edge_in_hse06_ev": {"mean": 4.09, "standard_deviation": 0.23, "sites": 6}, "below_conduction_edge_in_hse06_ev": {"mean": 1.12, "standard_deviation": 0.29, "sites": 6}, "above_valence_edge_by_site_in_hse06_ev": [3.86, 4.32, 4.31, 4.18, 4.12, 3.76], "above_valence_edge_in_r2scan_ev": {"mean": 3.3, "standard_deviation": 0.16, "sites": 6}}], "vertical_levels": [{"from_charge": "+3", "to_charge": "+2", "above_valence_edge_in_hse06_ev": {"mean": 2.76, "standard_deviation": 0.2, "sites": 6}, "below_conduction_edge_in_hse06_ev": {"mean": 2.45, "standard_deviation": 0.27, "sites": 6}, "above_valence_edge_by_site_in_hse06_ev": [2.68, 2.51, 2.65, 2.85, 3.08, 2.76]}, {"from_charge": "+2", "to_charge": "+3", "above_valence_edge_in_hse06_ev": {"mean": 0.68, "standard_deviation": 0.19, "sites": 6}, "below_conduction_edge_in_hse06_ev": {"mean": 4.53, "standard_deviation": 0.26, "sites": 6}, "above_valence_edge_by_site_in_hse06_ev": [0.7, 0.54, 0.43, 0.82, 0.62, 0.96]}, {"from_charge": "+2", "to_charge": "+1", "above_valence_edge_in_hse06_ev": {"mean": 3.64, "standard_deviation": 0.24, "sites": 6}, "below_conduction_edge_in_hse06_ev": {"mean": 1.57, "standard_deviation": 0.22, "sites": 6}, "above_valence_edge_by_site_in_hse06_ev": [3.56, 3.76, 3.25, 3.56, 3.78, 3.94]}, {"from_charge": "+1", "to_charge": "+2", "above_valence_edge_in_hse06_ev": {"mean": 1.39, "standard_deviation": 0.13, "sites": 6}, "below_conduction_edge_in_hse06_ev": {"mean": 3.81, "standard_deviation": 0.11, "sites": 6}, "above_valence_edge_by_site_in_hse06_ev": [1.35, 1.55, 1.2, 1.32, 1.47, 1.48]}, {"from_charge": "+1", "to_charge": "0", "above_valence_edge_in_hse06_ev": {"mean": 4.31, "standard_deviation": 0.28, "sites": 6}, "below_conduction_edge_in_hse06_ev": {"mean": 0.9, "standard_deviation": 0.32, "sites": 6}, "above_valence_edge_by_site_in_hse06_ev": [4.32, 4.45, 3.96, 4.52, 3.98, 4.61]}, {"from_charge": "0", "to_charge": "+1", "above_valence_edge_in_hse06_ev": {"mean": 1.79, "standard_deviation": 0.17, "sites": 6}, "below_conduction_edge_in_hse06_ev": {"mean": 3.41, "standard_deviation": 0.2, "sites": 6}, "above_valence_edge_by_site_in_hse06_ev": [1.98, 1.98, 1.6, 1.87, 1.61, 1.74]}, {"from_charge": "0", "to_charge": "−1", "above_valence_edge_in_hse06_ev": {"mean": 5.16, "standard_deviation": 0.07, "sites": 4}, "below_conduction_edge_in_hse06_ev": {"mean": 0.1, "standard_deviation": 0.11, "sites": 4}, "above_valence_edge_by_site_in_hse06_ev": [5.27, 5.09, 5.13, null, 5.15, null], "notes_on_hse06": ["At 2 of the 6 sites there is no value, as a carrier lay away from the defect, the orbital nearest the gap wasn't the defect's, the changed state wasn't found on it, or a calculation failed. The mean leaves such sites out."]}, {"from_charge": "−1", "to_charge": "0", "above_valence_edge_in_hse06_ev": {"mean": 2.73, "standard_deviation": 0.6, "sites": 6}, "below_conduction_edge_in_hse06_ev": {"mean": 2.47, "standard_deviation": 0.63, "sites": 6}, "above_valence_edge_by_site_in_hse06_ev": [1.92, 3.4, 3.3, 2.9, 2.75, 2.14]}], "u_by_charge_in_hse06_ev": {"+2": {"mean": 0.88, "standard_deviation": 0.38, "sites": 6}, "+1": {"mean": 0.45, "standard_deviation": 0.31, "sites": 6}, "0": {"mean": 1.02, "standard_deviation": 0.41, "sites": 6}}, "states_in_hse06": [{"charge": "+3", "sites_where_it_is_the_lowest_of_the_charges_tried_somewhere_in_the_gap": 6, "sites_by_unpaired_electrons": {"0": 6}, "bonds_of_the_added_Re": {"O": {"mean_number": 6.2, "mean_length_angstrom": 1.9}}, "formation_energy_in_r2scan_ev": {"mean": 2.31, "standard_deviation": 0.46, "sites": 6}}, {"charge": "+2", "sites_by_where_its_carriers_lie": {"on or beside the defect": 6}, "sites_where_it_is_the_lowest_of_the_charges_tried_somewhere_in_the_gap": 6, "sites_by_unpaired_electrons": {"1": 6}, "sites_by_element_with_most_spin": {"Re": 6}, "spin_on_the_added_Re_where_the_state_has_unpaired_electrons": {"mean": 0.73, "standard_deviation": 0.01, "sites": 6}, "bonds_of_the_added_Re": {"O": {"mean_number": 6.2, "mean_length_angstrom": 1.95}}, "formation_energy_in_r2scan_ev": {"mean": 3.51, "standard_deviation": 0.5, "sites": 6}}, {"charge": "+1", "sites_by_where_its_carriers_lie": {"on or beside the defect": 6}, "sites_where_it_is_the_lowest_of_the_charges_tried_somewhere_in_the_gap": 6, "sites_by_unpaired_electrons": {"2": 5, "0": 1}, "sites_by_element_with_most_spin": {"Re": 5}, "spin_on_the_added_Re_where_the_state_has_unpaired_electrons": {"mean": 1.44, "standard_deviation": 0.02, "sites": 5}, "bonds_of_the_added_Re": {"O": {"mean_number": 6.0, "mean_length_angstrom": 2.0}}, "formation_energy_in_r2scan_ev": {"mean": 5.46, "standard_deviation": 0.36, "sites": 6}}, {"charge": "0", "sites_by_where_its_carriers_lie": {"on or beside the defect": 6}, "sites_where_it_is_the_lowest_of_the_charges_tried_somewhere_in_the_gap": 6, "sites_by_unpaired_electrons": {"3": 6}, "sites_by_element_with_most_spin": {"Re": 6}, "spin_on_the_added_Re_where_the_state_has_unpaired_electrons": {"mean": 2.24, "standard_deviation": 0.02, "sites": 6}, "bonds_of_the_added_Re": {"O": {"mean_number": 5.7, "mean_length_angstrom": 2.04}}, "formation_energy_in_r2scan_ev": {"mean": 7.87, "standard_deviation": 0.52, "sites": 6}}, {"charge": "−1", "sites_by_where_its_carriers_lie": {"on or beside the defect": 6}, "sites_where_it_is_the_lowest_of_the_charges_tried_somewhere_in_the_gap": 6, "sites_by_unpaired_electrons": {"2": 4, "4": 2}, "sites_by_element_with_most_spin": {"Re": 6}, "spin_on_the_added_Re_where_the_state_has_unpaired_electrons": {"mean": 2.08, "standard_deviation": 0.77, "sites": 6}, "bonds_of_the_added_Re": {"O": {"mean_number": 5.3, "mean_length_angstrom": 2.09}}, "formation_energy_in_r2scan_ev": {"mean": 11.17, "standard_deviation": 0.46, "sites": 6}}], "film": {"cells": 6, "atoms_in_a_cell": {"O": 72, "Zr": 36}, "atoms_of_all_its_cells_by_number_of_bonds_in_r2scan": {"O": {"2": 12, "3": 262, "4": 156, "5": 2}, "Zr": {"5": 6, "6": 79, "7": 109, "8": 21, "9": 1}}, "density_in_r2scan_rvv10_g_per_cm3": 5.51, "static_dielectric_constant_in_r2scan": 21.55, "electronic_dielectric_constant_in_r2scan": 4.72, "gap_in_hse06_ev": 5.21, "gap_in_r2scan_ev": 4.05, "cells_found_to_trap_one_hole_stably_with_nothing_added_in_hse06": "6 of 6", "level_of_that_hole_above_valence_edge_in_hse06_ev": {"mean": 0.97, "standard_deviation": 0.06, "sites": 6}, "cells_found_to_trap_one_electron_stably_with_nothing_added_in_hse06": "6 of 6", "level_of_that_electron_above_valence_edge_in_hse06_ev": {"mean": 4.61, "standard_deviation": 0.12, "sites": 6}}, "run_times": ["a batch of r²SCAN relaxations in our DFT code, 141 runs (108 atoms): 10 to 548 s each on 16 vCPUs (AMD EPYC).", "a batch of HSE06 relaxations in our DFT code, 44 runs (108 atoms): 41 to 778 s each on 16 vCPUs (AMD EPYC).", "a batch of HSE06 single points in our DFT code, 6 runs (108 atoms): 623 to 834 s each on 16 vCPUs (AMD EPYC)."]}